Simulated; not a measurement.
{"formula": "C4H16Ga2MnN4S4", "space_group": "C2/c", "property": "refractive index and optical absorption", "method": {"name": "r²SCAN+rVV10 by independent particles, moved to HSE06's gap, without excitons, local fields, phonons or spin–orbit coupling", "program": "dft", "known_error": "We have no test on magnets, and in our tests on 54 other crystals with direct gaps over 1.2 eV, it missed the refractive index measured below the gap by 3% on average."}, "notes": ["In a magnet one shift for all transitions is crude, and those within an ion's own shell, which colour many such crystals, are missing.", "The onsets share the error of HSE06's gap. We have no test on such salts of divalent manganese, and in our tests on ten ionic halides without moments, to which it gave 4 to 6 eV, HSE06 was 1.1 to 2.6 eV narrower than the measured band gap.", "The remaining notes are on the crystal's structure and ground state.", "Without a U, the gap in r²SCAN+rVV10 of a compound with moments on an open d shell can be several times too narrow.", "r²SCAN+rVV10 can choose the wrong magnetic order, or give one to a crystal that really has none."], "caution": "Some of these results are doubtful; see the notes after them.", "values": {"refractive_index_at_long_wavelengths": 1.86, "electronic_permittivity": 3.48, "refractive_index_at_589_nm": 1.9, "refractive_index_at_589_nm_by_polarisation": {"along b": 1.88, "at 25° from a": 1.88, "at 14° from c": 1.94}, "birefringence_at_long_wavelengths": 0.062, "birefringence_at_589_nm": 0.067, "abbe_number": 34, "onset_of_direct_absorption_at_1_per_μm_eV": 4.21, "onset_above_band_gap_eV": 0.09, "onset_of_direct_absorption_at_10_per_μm_eV": 6.02, "direct_absorption_at_589_nm_per_μm": 0, "efficiency_of_an_ideal_solar_cell_0.5_μm_thick_by_direct_absorption_percent": 0.0}, "structure": {"cell": {"a": 14.057, "b": 7.795, "c": 12.067, "beta": 100.11}, "sites": [["N", "8f", 0.1406, 0.0401, 0.9545], ["N", "8f", 0.2408, 0.1438, 0.1708], ["H", "8f", 0.0595, 0.0741, 0.0823], ["H", "8f", 0.0755, 0.145, 0.5491], ["H", "8f", 0.0825, 0.079, 0.8972], ["H", "8f", 0.1702, 0.06, 0.4184], ["H", "8f", 0.1728, 0.0762, 0.7292], ["H", "8f", 0.1937, 0.3607, 0.7772], ["H", "8f", 0.1965, 0.2194, 0.2084], ["H", "8f", 0.2512, 0.1159, 0.6313], ["Mn", "4c", 0.25, 0.25, 0], ["Ga", "8f", 0.0007, 0.4873, 0.3738], ["C", "8f", 0.1105, 0.0193, 0.5592], ["C", "8f", 0.1969, 0.0279, 0.6537], ["S", "4e", 0, 0.266, 0.25], ["S", "4e", 0, 0.7083, 0.25], ["S", "8f", 0.1241, 0.4972, 0.0259]], "relaxed_in": "r²SCAN+rVV10", "starting_structure": "a measured one from the Crystallography Open Database"}, "ground_state": {"method": "r²SCAN+rVV10", "program": "dft", "energy_above_hull_meV_per_atom": 69, "magnetic_order": "antiferromagnetic"}, "notes_on_the_results": {"notes": ["Every transition is moved up by 1.63 eV, which makes the least direct gap 4.16 eV, as in HSE06. The band gap in HSE06 is 4.13 eV, and without phonons nothing is absorbed between the two.", "The transition across r²SCAN+rVV10's least direct gap is weak: its Kane energy 2|p|²/m is 0.03 eV, as a mean over polarisations. That is summed over the 2 transitions within about 0.03 eV of the lowest. The first transition at that point whose mean Kane energy is 1 eV or more lies 2.06 eV higher.", "Some polarisation reaches 1 per μm at 4.17 eV, but from 4.29 to 4.46 eV none does, and only at 4.60 eV do they all. The first polarisation lies at 29° from c and the last along a, 73° apart. In between, the strongest absorption falls back to 0.10 per μm, at 4.34 eV.", "Up to 11 eV, the mean ε₂, smoothed, has peaks of 5.6 at 7.7 eV and 4.8 at 9.9 eV.", "A weaker band lies below the main absorption, and the onset at 1 per μm may be either's.", "The remaining notes are on the crystal's structure and ground state.", "The spins lie 7.2 Å or more apart and hardly couple, so they would be paramagnetic at all but the lowest temperatures."]}, "run_times": {"this_property": ["HSE06 single point with band energies (124 atoms, 4 k-points, bands at 9 k-points, spin-polarised): 4.6 min on 32 vCPUs (AMD EPYC).", "r²SCAN+rVV10 single point with independent-particle optics (124 atoms, 32 k-points, 327 empty bands, spin-polarised): 65 min on 32 vCPUs (AMD EPYC).", "r²SCAN+rVV10 single point with independent-particle optics (124 atoms, 32 k-points, 1 k-point for the optics, 195 empty bands, spin-polarised): 5.5 min on 16 vCPUs (AMD EPYC).", "Together these used 39 vCPU-hours."]}}